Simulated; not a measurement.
{"material": "amorphous SiO₂/largely crystalline HfO₂ with an oxide layer of 75% Nb and 25% La", "family": "dipole layers between amorphous silica and largely crystalline hafnia", "design": {"dopant": "Nb", "codopant": "La", "share": 25}, "added_cations_1e14_per_cm2": {"La": 1.81, "Nb": 5.44}, "method": "Learned potentials made this structure. NEP89 quenched the two films, and PET-MAD relaxed them, and then, with every mass set to 25 u, melted the middle of the stack at 5000 K, held it at 3200 K for 4.5 ps, cooled it to 1400 K in 9 ps and then to 100 K, and relaxed it. r²SCAN at 500 eV (PAW, Γ point, dipole correction) then relaxed it for up to 12 steps, towards 0.12 eV/Å. Atoms tagged 0 stayed where the potentials put them, and those tagged 2 moved as one body. The undoped stacks' and crystalline oxides' values were calculated beforehand in the DFT code, with the same PAW files. A threshold shift is the vacuum step of a blank, which is the same stack with a layer of HfO₂, less this stack's.", "check_against_measurements": "This method missed its check: for six elements, differences between mean shifts were 0.32 V off, where 0.25 was allowed and predicting no change gives 0.44. That supports a large change's direction, and not its size. The other quantities are unchecked. No measured shift was compared for Nb.", "limits": "There is no silicon channel, gate metal or fixed charge, and the layer was put at the interface by hand. The potentials have no explicit long-range electrostatics. PET-MAD's energies favour large dipoles more than r²SCAN's do, so it probably exaggerates differences between layers. The slab's free faces can set its gap. The melt's height is fixed by an assumed volume for each oxide, which the added thickness mostly repeats.", "note": "This is one small glass. Its step scatters from glass to glass by 0.6 to 1.2 V, depending on the layer, so only the mean of many is a prediction. A state's shares are as the DFT code divides it among the atoms, and another division would give other shares.", "zero_of_the_shifts": "The blank only adds HfO₂ to HfO₂, which should shift nothing, yet its vacuum step lies 0.26 ± 0.05 V from that of the stack with no layer, for an unknown cause. So the zero of these shifts is unsure by about that much, and those from the blank were mostly more negative than the measured ones. This layer's mean shift is negative from the blank and positive from the stack with no layer, so the calculation doesn't show which way it moves a threshold.", "threshold_shift_of_all_cells_V": {"mean": -0.256, "standard_error": 0.071, "cells": 127, "mean_from_the_stack_with_no_layer": 0.009}, "r2SCAN": {"vacuum_step_hafnia_less_silica_eV": -1.377, "slab_gap_eV": 3.427, "highest_filled_state_shares": {"O": 0.94, "Si": 0.0, "Hf": 0.02, "Nb": 0.02, "La": 0.02}, "lowest_empty_state_shares": {"O": 0.31, "Si": 0.01, "Hf": 0.04, "Nb": 0.63, "La": 0.01}, "threshold_shift_V": -0.124, "largest_force_left_eV_per_angstrom": 0.118, "dopants": {"La": {"effective_coordination_number": 5.91, "oxygen_bond_angstrom": 2.421, "share_of_its_oxygens_on_Si": 0.15, "share_of_its_oxygens_on_Hf": 0.54}, "Nb": {"effective_coordination_number": 4.65, "oxygen_bond_angstrom": 1.907, "share_of_its_oxygens_on_Si": 0.28, "share_of_its_oxygens_on_Hf": 0.44}}, "Si_O_Si_bridges": 43, "oxygens_on_one_Si": 10, "O_O_bonds": 0}, "structure_from_the_learned_potentials": {"cell_angstrom": [10.5, 10.5, 30.0], "elements": "O Si O O O O Si O O O Si O O O Si O O Si O Si O Si O O O Si O Si Si O Si Si O O O O Si O O O O O Si O O O O O Si Si Si Si O O O O O O O O Si O O Si Si Si O O Si O Si O O Hf O Hf Hf Hf Hf O Hf O Hf Hf O O Hf O Hf O Hf O Hf O O Hf O O O Hf O Hf O O O O O O O O O O Hf O O O O O O O O O O O Hf Hf Hf O Hf O O Hf O O O O Hf O Hf O Hf O O O Nb O Nb La O O O O O Nb Nb O O Nb O Nb O O O O O O O La O O", "tags": "01010000100110100100010101110100001000111101111011010101101111101001001111221122122112121211222211111221222112212122211112221221111212111222212111111111111111111111111111", "positions_angstrom": [[2.121, 7.28, 5.363], [6.233, 8.179, 10.082], [10.264, 1.556, 8.098], [1.229, 2.374, 14.774], [2.691, 8.242, 7.852], [8.355, 8.876, 6.918], [4.831, 10.38, 6.247], [0.05, 10.174, 6.137], [7.371, 0.879, 13.303], [6.27, 8.581, 8.486], [0.687, 0.964, 6.874], [2.23, 8.719, 12.121], [1.623, 2.873, 10.055], [10.127, 7.461, 5.734], [0.937, 8.128, 11.398], [0.096, 8.623, 8.15], [5.405, 4.219, 6.513], [5.417, 5.233, 10.277], [1.073, 3.748, 7.703], [0.381, 2.865, 8.857], [3.674, 9.359, 5.668], [8.411, 3.974, 10.654], [3.021, 3.514, 5.84], [7.808, 8.177, 10.526], [0.8, 4.905, 5.379], [2.666, 3.0, 14.33], [1.426, 5.08, 11.252], [2.802, 9.67, 13.301], [0.868, 6.426, 5.947], [3.947, 2.06, 14.589], [1.425, 3.586, 6.128], [3.498, 0.993, 8.469], [4.831, 1.484, 5.773], [4.603, 10.494, 7.839], [5.819, 1.416, 11.246], [6.742, 6.724, 6.756], [9.913, 8.779, 6.688], [4.023, 2.496, 8.072], [3.542, 0.731, 10.062], [4.022, 4.439, 10.755], [8.174, 0.231, 10.903], [6.854, 4.44, 10.402], [6.857, 8.356, 7.0], [2.149, 4.027, 18.441], [9.404, 0.161, 15.227], [9.476, 3.506, 9.482], [5.607, 6.802, 10.755], [1.055, 6.288, 7.566], [3.228, 3.923, 17.181], [0.106, 5.46, 12.102], [1.317, 7.613, 8.456], [8.712, 9.263, 11.296], [0.813, 2.128, 5.725], [10.298, 9.218, 11.027], [2.126, 0.716, 7.617], [3.96, 0.052, 12.583], [2.653, 3.339, 12.714], [6.137, 9.443, 6.004], [8.183, 2.718, 11.652], [1.448, 7.431, 10.029], [4.668, 0.258, 11.151], [9.192, 5.192, 11.363], [0.108, 4.652, 13.492], [5.452, 5.758, 7.126], [7.363, 1.344, 11.759], [3.242, 7.932, 6.335], [4.287, 6.706, 6.52], [5.383, 9.367, 10.765], [4.372, 2.923, 6.528], [5.309, 5.519, 8.733], [2.486, 3.865, 11.153], [0.213, 7.049, 12.357], [6.32, 3.479, 15.935], [5.258, 1.847, 16.063], [2.513, 3.378, 22.616], [4.263, 4.793, 23.102], [6.152, 3.127, 20.605], [9.419, 3.192, 20.424], [4.262, 10.04, 23.115], [6.017, 5.905, 22.821], [6.056, 8.39, 20.578], [9.512, 3.375, 22.62], [0.762, 4.79, 23.102], [2.506, 8.248, 20.546], [1.412, 9.539, 16.188], [2.512, 0.653, 22.819], [9.545, 8.369, 20.499], [4.262, 8.666, 24.587], [0.848, 0.49, 19.214], [7.759, 3.417, 24.574], [4.144, 0.31, 19.09], [9.128, 1.965, 18.616], [9.514, 2.124, 24.204], [2.512, 8.627, 22.632], [4.259, 3.421, 24.572], [0.764, 10.038, 23.115], [7.858, 9.623, 17.441], [4.198, 9.688, 20.892], [2.632, 1.484, 19.631], [7.804, 5.879, 19.274], [0.924, 1.208, 17.296], [7.765, 4.79, 23.105], [0.762, 6.225, 24.632], [7.677, 9.794, 20.913], [4.263, 0.982, 24.632], [6.01, 3.38, 22.618], [6.01, 8.628, 22.632], [0.703, 4.486, 20.904], [5.919, 9.636, 18.92], [0.763, 0.98, 24.633], [0.766, 3.419, 24.572], [7.623, 5.425, 17.182], [2.513, 7.372, 24.211], [6.691, 1.615, 17.755], [7.768, 6.224, 24.635], [9.512, 0.647, 22.824], [6.015, 0.653, 22.821], [7.837, 4.584, 21.01], [2.469, 9.437, 18.797], [6.234, 4.318, 19.029], [0.525, 1.994, 20.549], [9.514, 5.903, 22.817], [9.511, 8.624, 22.63], [4.263, 6.226, 24.631], [7.865, 3.323, 17.423], [7.761, 10.038, 23.117], [6.013, 2.128, 24.202], [5.992, 6.921, 18.996], [2.215, 3.272, 20.442], [7.771, 1.974, 20.669], [5.147, 1.596, 20.147], [2.514, 2.129, 24.201], [4.401, 7.126, 20.906], [2.512, 5.905, 22.816], [1.589, 0.041, 13.878], [7.088, 8.383, 15.271], [7.844, 0.438, 19.103], [7.763, 0.979, 24.637], [9.514, 7.371, 24.211], [0.763, 8.666, 24.587], [6.015, 7.374, 24.213], [4.147, 4.371, 20.747], [7.758, 8.665, 24.588], [7.747, 7.264, 20.839], [7.888, 9.914, 14.436], [0.745, 7.284, 20.48], [9.446, 4.861, 14.999], [6.06, 5.869, 15.696], [9.639, 9.923, 19.199], [9.234, 7.212, 18.827], [10.294, 5.982, 16.099], [2.854, 6.658, 19.143], [3.43, 8.794, 14.539], [0.704, 0.702, 15.523], [6.153, 9.35, 16.836], [4.94, 7.86, 16.739], [9.137, 3.231, 15.918], [4.482, 5.805, 19.366], [8.493, 9.024, 12.909], [3.016, 8.605, 16.42], [9.236, 4.432, 18.827], [6.296, 0.193, 15.405], [4.373, 10.396, 17.021], [4.26, 5.164, 17.484], [7.908, 5.566, 14.348], [2.271, 7.043, 16.65], [2.832, 4.142, 15.578], [0.65, 6.049, 18.264], [0.938, 9.762, 20.983], [3.926, 2.489, 17.413]]}, "structure_after_r2SCAN": {"cell_angstrom": [10.5, 10.5, 30.0], "elements": "O Si O O O O Si O O O Si O O O Si O O Si O Si O Si O O O Si O Si Si O Si Si O O O O Si O O O O O Si O O O O O Si Si Si Si O O O O O O O O Si O O Si Si Si O O Si O Si O O Hf O Hf Hf Hf Hf O Hf O Hf Hf O O Hf O Hf O Hf O Hf O O Hf O O O Hf O Hf O O O O O O O O O O Hf O O O O O O O O O O O Hf Hf Hf O Hf O O Hf O O O O Hf O Hf O Hf O O O Nb O Nb La O O O O O Nb Nb O O Nb O Nb O O O O O O O La O O", "tags": "01010000100110100100010101110100001000111101111011010101101111101001001111221122122112121211222211111221222112212122211112221221111212111222212111111111111111111111111111", "positions_angstrom": [[2.121, 7.28, 5.363], [6.248, 8.188, 10.082], [10.264, 1.556, 8.098], [1.153, 2.448, 14.711], [2.691, 8.242, 7.852], [8.355, 8.876, 6.918], [4.831, 10.38, 6.247], [0.05, 10.174, 6.137], [7.307, 0.891, 13.213], [6.27, 8.581, 8.486], [0.687, 0.964, 6.874], [2.242, 8.79, 12.071], [1.626, 2.875, 10.044], [10.127, 7.461, 5.734], [0.95, 8.164, 11.377], [0.096, 8.623, 8.15], [5.405, 4.219, 6.513], [5.425, 5.246, 10.276], [1.073, 3.748, 7.703], [0.381, 2.865, 8.857], [3.674, 9.359, 5.668], [8.424, 4.0, 10.63], [3.021, 3.514, 5.84], [7.827, 8.179, 10.493], [0.8, 4.905, 5.379], [2.601, 3.049, 14.286], [1.42, 5.102, 11.201], [2.804, 9.744, 13.256], [0.868, 6.426, 5.947], [3.844, 2.066, 14.55], [1.425, 3.586, 6.128], [3.498, 0.993, 8.469], [4.831, 1.484, 5.773], [4.603, 10.494, 7.839], [5.829, 1.445, 11.131], [6.742, 6.724, 6.756], [9.913, 8.779, 6.688], [4.023, 2.496, 8.072], [3.529, 0.714, 10.054], [4.027, 4.466, 10.754], [8.181, 0.246, 10.83], [6.867, 4.468, 10.39], [6.857, 8.356, 7.0], [2.082, 4.13, 18.359], [9.346, 0.218, 15.135], [9.484, 3.528, 9.46], [5.611, 6.813, 10.757], [1.055, 6.288, 7.566], [3.174, 4.003, 17.114], [0.115, 5.495, 12.066], [1.317, 7.613, 8.456], [8.718, 9.284, 11.257], [0.813, 2.128, 5.725], [10.303, 9.236, 10.985], [2.126, 0.716, 7.617], [3.994, 0.105, 12.562], [2.632, 3.388, 12.68], [6.137, 9.443, 6.004], [8.198, 2.732, 11.61], [1.459, 7.441, 10.024], [4.687, 0.277, 11.122], [9.204, 5.229, 11.322], [0.092, 4.692, 13.456], [5.452, 5.758, 7.126], [7.363, 1.361, 11.676], [3.242, 7.932, 6.335], [4.287, 6.706, 6.52], [5.414, 9.38, 10.774], [4.372, 2.923, 6.528], [5.309, 5.519, 8.733], [2.479, 3.89, 11.122], [0.247, 7.079, 12.343], [6.229, 3.559, 15.836], [5.197, 1.911, 15.987], [2.404, 3.495, 22.532], [4.154, 4.909, 23.018], [6.056, 3.23, 20.53], [9.318, 3.313, 20.34], [4.154, 10.156, 23.032], [5.908, 6.021, 22.738], [5.951, 8.496, 20.504], [9.402, 3.492, 22.536], [0.654, 4.907, 23.018], [2.414, 8.364, 20.461], [1.402, 9.639, 16.112], [2.403, 0.769, 22.736], [9.444, 8.479, 20.418], [4.152, 8.783, 24.503], [0.754, 0.598, 19.134], [7.65, 3.534, 24.491], [4.049, 0.43, 19.002], [9.006, 2.093, 18.547], [9.404, 2.241, 24.12], [2.403, 8.743, 22.548], [4.15, 3.537, 24.489], [0.655, 10.155, 23.032], [7.783, 9.7, 17.364], [4.093, 9.806, 20.81], [2.536, 1.594, 19.551], [7.709, 5.994, 19.195], [0.81, 1.282, 17.21], [7.656, 4.907, 23.021], [0.653, 6.341, 24.549], [7.561, 9.911, 20.836], [4.154, 1.098, 24.548], [5.901, 3.497, 22.534], [5.901, 8.744, 22.548], [0.604, 4.595, 20.808], [5.819, 9.733, 18.846], [0.654, 1.097, 24.55], [0.656, 3.536, 24.489], [7.508, 5.528, 17.096], [2.404, 7.488, 24.127], [6.592, 1.692, 17.667], [7.659, 6.341, 24.552], [9.404, 0.764, 22.74], [5.906, 0.77, 22.738], [7.739, 4.705, 20.927], [2.386, 9.548, 18.712], [6.151, 4.416, 18.953], [0.421, 2.11, 20.454], [9.405, 6.019, 22.734], [9.402, 8.741, 22.547], [4.154, 6.342, 24.547], [7.758, 3.433, 17.334], [7.652, 10.155, 23.034], [5.904, 2.245, 24.119], [5.892, 7.024, 18.936], [2.114, 3.375, 20.369], [7.679, 2.085, 20.609], [5.058, 1.703, 20.065], [2.405, 2.246, 24.117], [4.297, 7.225, 20.837], [2.402, 6.021, 22.733], [1.581, 0.122, 13.808], [6.996, 8.433, 15.192], [7.742, 0.56, 19.039], [7.654, 1.096, 24.553], [9.405, 7.487, 24.127], [0.654, 8.782, 24.503], [5.906, 7.49, 24.129], [4.046, 4.481, 20.666], [7.649, 8.781, 24.505], [7.648, 7.38, 20.766], [7.827, 9.952, 14.371], [0.65, 7.401, 20.391], [9.37, 4.94, 14.913], [5.988, 5.977, 15.562], [9.531, 10.05, 19.138], [9.138, 7.325, 18.75], [10.174, 6.088, 16.018], [2.769, 6.795, 19.034], [3.416, 8.848, 14.48], [0.642, 0.763, 15.434], [6.082, 9.436, 16.776], [4.879, 7.928, 16.68], [9.042, 3.325, 15.847], [4.385, 5.911, 19.287], [8.484, 9.055, 12.861], [2.963, 8.653, 16.352], [9.142, 4.555, 18.738], [6.254, 0.266, 15.331], [4.314, 10.485, 16.938], [4.2, 5.247, 17.41], [7.844, 5.625, 14.208], [2.191, 7.101, 16.523], [2.789, 4.205, 15.508], [0.559, 6.148, 18.182], [0.841, 9.874, 20.898], [3.868, 2.568, 17.349]]}, "run_times": ["melt and quench of 2 cells with the learned potential PET-MAD, 64 runs (170 atoms): 2,543 to 5,488 s each on 4 vCPUs (AMD EPYC, Intel Xeon).", "r²SCAN relaxation, 128 runs (170 atoms): 110 to 845 s each on 16 vCPUs (AMD EPYC, Intel Xeon).", "HSE06 single point, 4 runs (170 atoms): 463 to 545 s each on 16 vCPUs (AMD EPYC)."]}